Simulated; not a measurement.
{"property": "capture of carriers at a defect's level", "host": "β-Ga₂O₃", "formula": "Ga2O3", "space_group": "C2/m", "defect": "an interstitial N", "symbol": "N_i", "level": "(0/-1)", "method": "Every value is calculated by DFT, and not measured, in our plane-wave PAW DFT code. Each is under its method's name: the screened hybrid HSE06; DD-r²SCAN, which is r²SCAN with a share of 1/ε∞ = 0.265 of unscreened exact exchange; the middle-range hybrid HISS; or plain r²SCAN, whose gap is too narrow. The cell has 170 sites, on r²SCAN's lattice, with one mean-value k-point and smooth cutoffs centred on 510 eV (HSE06 and HISS) and 540 eV (DD-r²SCAN and r²SCAN). Each charge's start came from a search of many sites, shapes and spins in r²SCAN and HSE06. HSE06 relaxed those starts. To find two states that a downhill path joins, one charge's structure is then given the other charge and relaxed. Each method relaxed both states at those spins, and followed each along the line through the minima, with closed shells kept unpolarised. Lower electronic states were searched for at both minima's structures, and not at the other points. The points take a looser SCF tolerance than the default, which moved a test's energy by under 0.2 meV. Where the carrier leaves its orbital on the defect, the difference of the two curves is extended as a straight line. Levels have Kumagai and Oba's correction (Phys. Rev. B 89, 195205), and count from that method's own band edges. The ions beyond the cell are added, as a second vibration that a point charge displaces, to the relaxation energies, Huang–Rhys factors, light, barriers and cross-sections. Cross-sections follow Alkauskas, Yan and Van de Walle (Phys. Rev. B 90, 075202), on each method's anharmonic curves. All take HSE06's electron–phonon coupling with the bands within 26 meV of the edge, uncorrected for the cell's charge, and a point charge's Sommerfeld factor at HSE06's harmonic mean mass. That analysis is by our own code. There is no spin–orbit coupling, dispersion term, vibrational entropy or narrowing of the gap by vibrations.", "lab_check": {"result": "This kind missed most of the marks that were set before it was compared with measurements. Only its levels passed. The figures are HSE06's, mostly for Si, Ge and GaN, and no gate oxide or silicon nitride was checked.", "levels": "Passed in HSE06 and DD-r²SCAN, and missed in the other two. 55 of 57 were found, and missed by 0.13 eV on average (10% of the gap), and by up to 0.67. DD-r²SCAN's missed by 0.13, HISS's by 0.18 and r²SCAN's by 0.28. Differences within a host missed by 0.14 eV, which is 90% of their mean size, though those over 0.2 eV had the right sign in 93% of pairs. The only three in oxides (Ga₂O₃ and ZnO) were all about 0.4 eV too shallow (34 to 71% of their depth). HSE06's gaps of GaN and AlN are 8% too narrow, and the other hybrids' 5 to 16% too wide. Oxides' gaps may be further off.", "relaxation_energies": "Missed. 20 were too large by 0.17 eV on average (53% of the measured mean), as an offset and not a factor, and the other hybrids' were larger still. In GaN about 0.07 eV of that comes from how the measured ones are defined. Changes within a host were good to 28%, and those over 0.1 eV had the right sign in 96% of pairs. Ten phonon energies were 37% too low, largely as they leave out the ions beyond the cell.", "light": "Missed. All 16 energies were too low, by 0.45 eV on average (17%; DD-r²SCAN's missed by 12% and HISS's by 11%) and by up to 1.3 in ZnO, though changes over 0.2 eV within a host all had the right sign. Ten widths in GaN were within 11% on average, but their order was unreliable.", "cross_sections": "Missed badly. 30 of 44 got a value. The 16 that release under three times their relaxation energy were off by a median factor of 10, and by up to 10⁵. The other 14 were off by a median factor of about 6,000, and by up to 10¹⁰ or more, nearly all too low, as were all 7 at attractive centres.", "barriers": "Missed. The cross-sections' own had a value for only 11, which missed by 0.02 eV on average, or as much as their size. Of the 16 classical barriers on the curves, 8 were under 0.1 eV, and the rest were 0.12 to 2.3 eV. So a high barrier or a small cross-section here doesn't show that the real capture is slow."}, "known_error": "A random sample, of 69 levels of 25 defects, was repeated in HSE06 in a cell about twice as large, at one k-point. In gaps over 2 eV the levels moved by 0.3% of the gap on average, the relaxation energies by 1.5% of their mean and the barriers by 5% of theirs. In narrower gaps those were 1.3%, 7% and 27%, the last mostly in a few cases. Cross-sections typically moved under twofold, but at worst by over 10⁵ (in Ge). By the later, fuller set of those repeats, about one in nine distances between the minima, and one in seven Huang–Rhys factors, moved by 10% or more. Searching 26 crossings in all coordinates changed their barriers by about 20% of their mean, and lowered 5 by over 0.1 eV. In a small cell, VASP's HSE06 repeated 172 sums of the two relaxation energies to 0.3% of their mean in the wider gaps, and to 0.5% in the narrower. In one more it ended in another electronic state, and was 55% higher. A barrier that rests on an extended curve is rough. Searching 47 defects again, with three times the random moves, found a state that was over 0.1 eV lower at 5 of their 154 stable charges (3%), all in oxides.", "definitions": "Q is the mass-weighted distance along the straight line from the higher charge's minimum (x = 0) to the lower's (x = 1). A charge's relaxation energy is its energy at the other's structure above its own minimum. Its phonon energy is from the cell's curvature along Q about that minimum, and its Huang–Rhys factor counts the phonons in its relaxation. A barrier on the curves is the least classical energy at which the two states meet, with the carrier at its band's edge. Tunnelling or a crossing off the line can make a real activation energy far lower, and a repulsive centre's field adds to it. Marcus's is (released − λ)²/4λ, for the mean relaxation energy λ, where the two are within twofold. A capture is inverted if it releases more than the final charge's relaxation energy. Light's energies are vertical ones, between the level and that band's edge. They're given where they lie in the gap and both charges keep the carrier on the defect, and don't show that it glows. A width is at half height, for a Gaussian. It takes one vibration along the line for all those in the cell, and so is narrower than they would give wherever soft and stiff ones both take part. A cross-section is for direct capture by many phonons alone, into one final structure, and is the coefficient over √(3kT/m), with the density-of-states mass. It leaves out capture through excited or hydrogen-like states, other vibrations, Auger capture and light, so a real one can be far larger. The carrier is taken to be in its band, though many oxides trap holes by themselves. A host's atom between the sites, with an empty site beside it, has sometimes just swung aside by about 1 Å, with its bonds whole. A small v is a vacancy.", "notes_with_values_in_HSE06_unless_they_name_another_method": ["In this host HSE06 traps a hole with no defect, about 0.24 eV from its band's edge. So a defect binds one only by as much as its level is deeper than that.", "Some of these results are doubtful; see the notes after them."], "band_gap_eV": {"HSE06": 4.21, "DD-r²SCAN": 5.54, "HISS": 5.39, "r²SCAN": 3.02}, "level_above_valence_band_eV": {"HSE06": 2.57, "DD-r²SCAN": 3.31, "HISS": 3.19, "r²SCAN": 1.75}, "distance_between_the_minima_u½Å": {"HSE06": 2.7, "DD-r²SCAN": 2.77, "HISS": 2.86, "r²SCAN": 2.53}, "longest_move_of_an_atom_Å": {"HSE06": 0.21, "DD-r²SCAN": 0.21, "HISS": 0.21, "r²SCAN": 0.21}, "part_of_each_relaxation_energy_from_ions_beyond_the_cell_eV": 0.3, "states": [{"charge": 0, "net_spin_μB": 1, "structure_in_HSE06": "One O lies between the sites, with 1 N at 1.30 Å, 6 Ga at 2.19 to 2.75 Å and 5 O at 2.33 to 2.71 Å. One N lies on a 3-fold site of O, with 1 O at 1.30 Å and 3 Ga at 1.94 to 2.22 Å. Those two atoms are 1.30 Å apart. Only an atom's twelve nearest neighbours are counted, and others may be as near as the last.", "relaxation_energy_eV": {"HSE06": 1.41, "DD-r²SCAN": 1.51, "HISS": 1.6, "r²SCAN": 1.17}, "phonon_energy_meV": {"HSE06": 35, "DD-r²SCAN": 36, "HISS": 36, "r²SCAN": 35}, "Huang_Rhys_factor": {"HSE06": 35.0, "DD-r²SCAN": 37.0, "HISS": 40.0, "r²SCAN": 29.0}}, {"charge": -1, "net_spin_μB": 0, "structure_in_HSE06": "One O lies between the sites, with 1 N at 1.41 Å, 2 Ga at 1.98 Å and 5 O at 2.40 to 2.53 Å. One N lies on a 3-fold site of O, with 1 O at 1.41 Å and 3 Ga at 1.91 to 1.99 Å. Those two atoms are 1.41 Å apart.", "relaxation_energy_eV": {"HSE06": 1.67, "DD-r²SCAN": 1.81, "HISS": 1.9, "r²SCAN": 1.48}, "phonon_energy_meV": {"HSE06": 43, "DD-r²SCAN": 45, "HISS": 45, "r²SCAN": 43}, "Huang_Rhys_factor": {"HSE06": 35.0, "DD-r²SCAN": 38.0, "HISS": 39.0, "r²SCAN": 31.0}}], "electron_capture": {"reaction": "N_i(0) + e⁻ → N_i(-1)", "centre": "neutral", "energy_released_eV": {"HSE06": 1.63, "DD-r²SCAN": 2.24, "HISS": 2.2, "r²SCAN": 1.28}, "barrier_on_the_curves_eV": {"HSE06": 0.0, "DD-r²SCAN": 0.02, "HISS": 0.01, "r²SCAN": 0.01}, "Marcus's_barrier_eV": {"HSE06": 0.0, "DD-r²SCAN": 0.05, "HISS": 0.03, "r²SCAN": 0.0}, "emitted_light_eV": {"DD-r²SCAN": 0.42, "HISS": 0.29}, "absorbed_light_that_frees_the_carrier_eV": {"HSE06": 3.04, "DD-r²SCAN": 3.75, "HISS": 3.8, "r²SCAN": 2.45}, "no_cross_section": "No usable electron–phonon coupling was obtained."}, "hole_capture": {"reaction": "N_i(-1) + h⁺ → N_i(0)", "centre": "attractive", "energy_released_eV": {"HSE06": 2.57, "DD-r²SCAN": 3.31, "HISS": 3.19, "r²SCAN": 1.75}, "barrier_rests_on_an_extended_curve_in": "HSE06, DD-r²SCAN, HISS and r²SCAN", "barrier_on_the_curves_eV": {"r²SCAN": 0.07}, "Marcus's_barrier_eV": {"HSE06": 0.17, "DD-r²SCAN": 0.41, "HISS": 0.3, "r²SCAN": 0.03}, "emitted_light_eV": {"HSE06": 1.17, "DD-r²SCAN": 1.79, "HISS": 1.59, "r²SCAN": 0.57}, "absorbed_light_that_frees_the_carrier_eV": {"DD-r²SCAN": 5.12, "HISS": 5.1}, "doubts_on_the_cross_section": "An attractive centre often captures much faster through its hydrogen-like states. A value over 1.1e-14 cm² passes what s-wave scattering allows at 300 K, so it only shows that the capture is very fast.", "direct_multiphonon_cross_section_at_300_K_cm²": {"HSE06": 3.6e-16, "DD-r²SCAN": 3.6e-19, "HISS": 7.1e-18, "r²SCAN": 3.4e-14}, "its_range_among_the_hybrids_in_decades": 3.0, "in_HSE06": {"coupling_eV_per_u½Å": 0.015, "coupling_taken_at": "N_i(0)", "Sommerfeld_factor_at_300_K": 28.0, "coefficient_at_300_K_cm³_per_s": 2.2e-09, "cross_section_cm²": {"150 K": 2.5e-16, "450 K": 7.1e-16}, "its_activation_energy_near_300_K_eV": 0.03}}, "agreement_between_methods": {"the_level_lies": {"in the gap's upper half": "HSE06, DD-r²SCAN, HISS and r²SCAN"}, "the_lower_barrier_on_the_curves_is": {"the electron's": "HSE06, DD-r²SCAN, HISS and r²SCAN"}, "the_electron's_capture_is": {"not inverted": "HSE06 and r²SCAN", "inverted": "DD-r²SCAN and HISS"}, "the_hole's_capture_is": {"inverted": "HSE06, DD-r²SCAN, HISS and r²SCAN"}, "range_of_λ_among_the_hybrids_as_percent_of_its_mean": 13}, "atoms_in_HSE06": {"orbital_that_takes_the_carrier": "By Löwdin's projections at x = 0.5 and one k-point, which can make like atoms differ, it has 41% on O1 (mostly p), 29% on N1 (mostly p) and 5% on O2 (mostly p), and 1% on the half of the atoms that is furthest from the defect.", "bonds_and_near_distances_that_change_most_Å_from_0_to_-1": ["Ga5–O1 2.265 → 1.983", "Ga4–N1 2.223 → 1.985", "O1–Ga3 2.186 → 1.984", "O1–N1 1.303 → 1.415", "O4–Ga6 2.033 → 1.954", "Ga4–O5 2.038 → 2.111"], "columns": "atom | place at x = 0, in Å from the defect's middle | move to x = 1, in Å | moments at x = 0 and 1, in μB | Bader charges likewise", "nearest_atoms": ["N1 | -0.65 -0.05 0.03 | 0.05 0.13 0.11 | 0.33 0.00 | -0.66 -0.92", "O1 | 0.65 0.05 -0.03 | 0.17 0.03 0.12 | 0.44 0.00 | -0.67 -0.93", "Ga1 | -1.23 0.08 -1.81 | 0.08 0.00 0.12 | 0.02 0.00 | 1.91 1.90", "Ga2 | -1.08 -1.52 1.33 | 0.04 0.05 -0.03 | 0.02 0.00 | 2.00 1.99", "Ga3 | 2.14 -1.41 0.63 | -0.06 0.04 -0.04 | 0.01 0.00 | 2.01 2.02", "Ga4 | -1.08 1.67 1.38 | 0.04 -0.04 -0.07 | 0.05 0.00 | 2.01 1.99", "Ga5 | 2.17 1.60 0.61 | -0.10 -0.07 -0.02 | 0.01 0.00 | 2.00 2.02", "O2 | 1.92 -1.51 -1.21 | 0.04 -0.04 -0.05 | 0.04 0.00 | -1.32 -1.34", "O3 | 1.93 1.69 -1.22 | 0.02 0.02 -0.05 | 0.01 0.00 | -1.33 -1.34", "O4 | 0.84 1.64 1.96 | 0.00 0.04 0.08 | 0.01 0.00 | -1.33 -1.34", "O5 | -1.21 0.10 2.67 | 0.00 -0.03 0.05 | 0.01 0.00 | -1.34 -1.35", "Ga6 | 0.71 3.12 3.34 | -0.02 -0.01 0.01 | 0.00 0.00 | 2.05 2.05"]}, "curves_in_HSE06": {"columns": "x | Q in u½Å | the cell's energy in eV above its own minimum, of N_i(0) | of N_i(-1). Brackets mark a point that the curve leaves out, as one charge's electrons are changing their state there or before it, and a dash one that wasn't obtained.", "points": ["-1.58 | -4.26 | 2.591 | –", "-1.15 | -3.10 | 1.395 | (4.420)", "-0.75 | -2.01 | 0.595 | (3.471)", "-0.35 | -0.96 | 0.137 | 2.372", "0.00 | 0.00 | 0.000 | 1.376", "0.25 | 0.68 | 0.069 | 0.808", "0.50 | 1.35 | 0.279 | 0.375", "0.75 | 2.03 | 0.633 | 0.098", "1.00 | 2.70 | (1.108) | 0.000", "1.30 | 3.52 | (1.812) | 0.160", "1.58 | 4.26 | (2.683) | 0.623", "1.85 | 4.99 | – | 1.425", "2.12 | 5.72 | – | 2.630"]}, "host_crystal": {"primitive_cell_Å": ["0.0000 3.0398 0.0000", "-1.3888 0.0000 5.6410", "6.1283 -1.5199 0.0022"], "supercell_matrix": [[-2, -2, -1], [-4, 1, 0], [1, -1, -2]], "nearest_image_Å": 12.6, "means_over_directions_in_r²SCAN": {"optical_permittivity": 3.78, "static_permittivity": 11.0, "mean_longitudinal_optical_phonon_meV": 80}, "masses_of_one_band_and_valley_in_HSE06": {"electron": {"density_of_states": 0.27, "harmonic_mean": 0.27}, "hole": {"density_of_states": 3.7, "harmonic_mean": 3.6}}}, "notes_on_the_results": {"notes_with_values_in_HSE06_unless_they_name_another_method": ["This N_i(0) lies 0.15 eV above the lowest that was found at that charge, and so is metastable. The level between the two charges' lowest states is at 2.72 eV from the valence band's edge.", "In HSE06, DD-r²SCAN, HISS and r²SCAN the carrier changes its orbital on the defect between the minima. The curves keep to one orbital, so barriers beyond that change are less sure."]}, "run_times": ["HSE06 relaxation and search for lower electronic states in our DFT code, 4 runs (171 atoms): 20 to 40 s each on one H200.", "HSE06 in our DFT code: both charges' relaxations, the points of both curves, and the searches for lower electronic states (171 atoms): 196 s on one H200.", "HSE06 relaxation of the perfect supercell, and band edges in the primitive cell, in our DFT code (170 atoms): 19 s on one H200.", "HSE06 electron–phonon couplings with the band edges in our DFT code (171 atoms): 147 s on one H200.", "DD-r²SCAN in our DFT code: both charges' relaxations, the points of both curves, and the searches for lower electronic states (171 atoms): 260 s on one H200.", "DD-r²SCAN relaxation of the perfect supercell, and band edges in the primitive cell, in our DFT code (170 atoms): 17 s on one H200.", "HISS in our DFT code: both charges' relaxations, the points of both curves, and the searches for lower electronic states (171 atoms): 250 s on one H200.", "HISS relaxation of the perfect supercell, and band edges in the primitive cell, in our DFT code (170 atoms): 51 s on one H200.", "r²SCAN in our DFT code: both charges' relaxations, the points of both curves, and the searches for lower electronic states (171 atoms): 731 s on 32 vCPUs (Intel Xeon).", "r²SCAN relaxation of the perfect supercell, and band edges in the primitive cell, in our DFT code (170 atoms): 20 s on 32 vCPUs (AMD EPYC)."]}